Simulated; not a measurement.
{"formula": "MnPt2", "space_group": "I4_1/amd", "property": "Raman spectrum", "method": {"name": "harmonic modes at Γ, from force constants by displacements in r²SCAN", "program": "The DFT code, with our own scripts for the modes and their symmetries", "known_error": "In our tests on 8 metals, half of 23 measured Raman lines were met within 2.1%, but three were 13 to 15% off."}, "notes": ["The lines' areas aren't calculated.", "Scattering by magnons is left out.", "The k-points can move a metal's low modes far: in our tests a denser mesh raised one by half in one metal, and made a large imaginary one real in another.", "The values leave out spin–orbit coupling.", "The remaining notes are on the crystal's structure and ground state.", "r²SCAN can give a metal moments that are too large, or that the real one lacks, and can choose the wrong order.", "r²SCAN's large moments on Mn made several metals' volumes over 5% too large in our tests."], "caution": "Some of these results are doubtful; see the notes after them.", "values": {"lines_allowed_by_symmetry": 12, "strongest_line_cm-1": null, "strongest_line_percent_of_area": null, "strongest_line_efficiency_1e-9_per_cm_per_sr": null, "total_efficiency_1e-9_per_cm_per_sr": null, "lines": [{"frequency_cm-1": 61, "symmetry": "Eg", "kinetic_energy_and_motion": "Pt 96%"}, {"frequency_cm-1": 96, "symmetry": "B1g", "kinetic_energy_and_motion": "Pt 96%"}, {"frequency_cm-1": 97, "symmetry": "Eg", "kinetic_energy_and_motion": "Pt 99%"}, {"frequency_cm-1": 117, "symmetry": "A1g", "kinetic_energy_and_motion": "Pt 100%"}, {"frequency_cm-1": 139, "symmetry": "Eg", "kinetic_energy_and_motion": "Pt 90%"}, {"frequency_cm-1": 160, "symmetry": "A1g", "kinetic_energy_and_motion": "Pt 90%"}, {"frequency_cm-1": 161, "symmetry": "B1g", "kinetic_energy_and_motion": "Pt 77%, Mn 23%"}, {"frequency_cm-1": 164, "symmetry": "Eg", "kinetic_energy_and_motion": "Pt 73%, Mn 27%"}, {"frequency_cm-1": 196, "symmetry": "Eg", "kinetic_energy_and_motion": "Mn 88%"}, {"frequency_cm-1": 206, "symmetry": "Eg", "kinetic_energy_and_motion": "Mn 70%, Pt 30%"}, {"frequency_cm-1": 217, "symmetry": "B1g", "kinetic_energy_and_motion": "Mn 73%, Pt 27%"}, {"frequency_cm-1": 227, "symmetry": "A1g", "kinetic_energy_and_motion": "Mn 90%"}], "optical_modes_by_where_symmetry_allows_them": {"Raman": "3A1g + 3B1g + 6Eg", "infrared": "2A2u + 5Eu", "neither Raman nor infrared": "3B2u"}}, "structure": {"origin_choice": 2, "cell": {"a": 3.897, "c": 23.581}, "sites": [["Mn", "8e", 0, 0.25, 0.2933], ["Pt", "8e", 0, 0.25, 0.1235], ["Pt", "8e", 0, 0.25, 0.7901]], "relaxed_in": "r²SCAN", "starting_structure": "a calculated one from the Alexandria database"}, "ground_state": {"method": "r²SCAN", "program": "dft", "energy_above_hull_meV_per_atom": 1, "magnetic_order": "antiferromagnetic"}, "notes_on_the_results": {"notes": ["In r²SCAN the crystal has no gap, so any laser would be in resonance.", "A separate calculation of its harmonic spectrum, by frozen waves, found no imaginary mode at its own wavevectors."]}, "run_times": {"this_property": ["r²SCAN finite-difference Γ-point phonons with their ground state (12 atoms, 675 k-points, spin-polarised): 34 min on 16 vCPUs (Intel Xeon)."]}}